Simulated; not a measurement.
{"formula": "Ca3RhZn3", "space_group": "C2/m", "property": "orbital make-up of the electronic states", "method": {"name": "r²SCAN, with Löwdin's projections of the states", "program": "our DFT code", "known_error": "In our tests on 61 crystals, our DFT code and VASP agreed within 0.05 eV on a centre and 1 point on a share nine times in ten, but another choice of orbitals often changes a share by 10 to 60% of itself, and typically moves a centre by 0.1 eV, or by 0.3 for an early metal's d and 0.7 for a metal's p."}, "notes": ["Our DFT code projects the states on free atoms' orbitals, made orthogonal by Löwdin's method, and our own script averages over energy, so counts and shares are approximate.", "A shell's centre is the mean energy of the middle 80% of its filled states, over all its element's atoms, and its marks are the means around their 10% and 90% points. Its count includes its share of the bonds, so a formally empty shell has one too.", "In our tests against measurement (in arXiv:1505.05245 and arXiv:2007.11150), r²SCAN put the d states of Zn and Cd 1.6 to 3.2 eV too high.", "Energies are from the Fermi level, and states are counted down to −12 eV, or −17 for Zn 3d. A shell may have gaps between its marks, so its centre is a mean and needn't be a level. Weight in a distant band can pull a mark far out, and the centre too.", "Densities of states are of both spins, and are converged to about 5%, except beside narrow peaks and in dips. Those at the Fermi level are averaged over about 0.1 eV, so beside a steep edge they take in its tail.", "The empty d shell of Ca is projected on for the shares, and not for the counts.", "The d shell of Ca is wide enough to take in part of the neighbours' states, so its weight at the Fermi level can be too high."], "caution": "Some of these results are doubtful; see the notes after them.", "structure": {"cell": {"a": 10.834, "b": 4.156, "c": 15.198, "beta": 106.61}, "sites": [["Ca", "4i", 0.0216, 0, 0.3879], ["Ca", "4i", 0.1123, 0, 0.922], ["Ca", "4i", 0.2515, 0, 0.2435], ["Rh", "4i", 0.2776, 0, 0.6203], ["Zn", "4i", 0.3226, 0, 0.4635], ["Zn", "4i", 0.4047, 0, 0.9223], ["Zn", "4i", 0.4542, 0, 0.7674]], "relaxed_in": "r²SCAN", "starting_structure": "a calculated one from the Alexandria database"}, "values": {"filled_shells": {"Rh 4d": {"electrons_per_atom": 9.0, "centre_eV": -2.02, "lower_mark_eV": -3.3, "upper_mark_eV": -1.2}, "Zn 3d": {"electrons_per_atom": 10.0, "centre_eV": -7.27, "lower_mark_eV": -7.6, "upper_mark_eV": -7.0}}, "states_at_the_fermi_level_per_eV_per_atom": 0.64, "mean_states_per_eV_per_atom_in_ranges_from_the_fermi_level": {"−1.5 to 0 eV": 0.51, "−0.3 to 0 eV": 0.57, "0 to 0.3 eV": 0.56, "0 to 1.5 eV": 0.62}, "shares_at_the_fermi_level_percent": {"Ca 3d": 40, "Rh 4d": 10, "Zn 3d": 1, "the rest": 50}, "states_at_the_fermi_level_per_eV_per_atom_of_its_element": {"Ca 3d": 0.59, "Rh 4d": 0.43, "Zn 3d": 0.008}}, "ground_state": {"method": "r²SCAN", "program": "our DFT code", "energy_above_hull_meV_per_atom": 27, "magnetic_order": "none"}, "notes_on_the_results": {"notes": ["Within 1.5 eV of the Fermi level the density of states, per eV and atom and averaged over about 0.1 eV, is highest (0.75) at the lower end of that range. Within 1.5 eV of the Fermi level it is lowest (0.37) at −1.00 eV.", "The rest of the states lies in shells that aren't named, such as most elements' outer s, or in no orbital, as between the atoms. At the Fermi level it is so large that the named shells are a poor description. Most metals' empty p shells aren't projected on, so their neighbours' counts and shares take in part of that weight."]}, "run_times": {"this_property": ["Our DFT code, r²SCAN single point with density of states, 2 runs (14 atoms, 9×9×9 k-mesh, 17×17×17 k-mesh for the density of states): 4.0 to 4.2 min each on 16 vCPUs (AMD EPYC).", "Of these, the runs added for the analysis of the shells (methods run: r²SCAN) used 66 vCPU-minutes.", "Of these, the runs added for the analysis of the Fermi level (methods run: r²SCAN) used 65 vCPU-minutes.", "A calculation may also rest on runs that weren't added for it."]}}